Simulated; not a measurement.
{"series": "Scattering at the faces of Cu (fcc), with about 16 O atoms on each nm², laid at random and annealed", "what_changes": "the face", "about": "These values are gathered from the members' own records, and the series may have further members that aren't given here. A pair of members is compared in the methods that have both. The methods disagree on it if two put it in opposite orders, each by more than any stated margin, and it's otherwise too close to tell if one is within that margin. Signs are counted likewise. A percentage is null where the mean size is within the margin. Agreement between methods doesn't show that they're right.", "quantities": [{"quantity": "drift_lost", "methods_and_checks": ["Plane-wave PAW DFT in the DFT code gave the probabilities with which the face reflects each Bloch state at the Fermi level of a half-infinite crystal into each other one. Boltzmann's equation then gave what that costs a current along the face, with the crystal's own band velocities and one mean free path for all states. Nothing is fitted. Structures were relaxed in r²SCAN (with rVV10 under a sheet), in cells about 1 nm wide, but for steps and ordered layers. A learned potential first relaxed any defects and roughness, and annealed or melted any cover that was laid at random, which may have ordered. All methods share those structures. Faces and their endings were chosen by their geometry, and not by their energies. drift_lost is 0 for a face that keeps every electron's velocity along it, and 1 for a diffuse one, and it passes 1 where electrons are turned back. One minus it is the specularity that gives a thick film the same resistivity under Fuchs' boundary condition on this crystal's own Fermi surface. That isn't the one that the free-electron formula would fit, nor the share that keeps its wavevector. The added resistivity times the thickness is for one such face on a film that is much thicker than the mean free path, and doesn't depend on that path. Both are means over the current's directions in the face, unless one is named. A point defect's cross-section is the rise in drift_lost over the flat bare face's, times the area for each defect. The atoms are frozen. Left out are roughness on scales beyond the cell, any conduction by surface states or by a covering layer itself, collisions while an electron lingers at the face, and a thin film's own quantised bands. This method missed its lab check. The main method differed from 14 measured rises in resistivity of thin single-crystal films, of 6 elemental metals, by a factor of 1.8 on average (all too low), with a guessed roughness or cover and the other face diffuse. In the one magnet it was over fourfold too low. It differed from 12 measured effects of covering or roughening a face by a factor of 2.0 on average, and on differences between one metal's covers did hardly better than predicting none. Nearly all of those measurements are from one laboratory. No compound has a firm check. Earlier calculations of scattering at faces missed too. For adsorbates in eight small cells, a cutoff of 570 eV, a thicker slab and a denser self-consistent mesh each moved drift_lost by at most 1.5%, four times the summed k-points by at most 3% (but one bare face's by 7%), and a deeper and finer relaxation by at most 6%. Cells 1.5 times as wide moved it by at most 3% for four rough faces and by +13% for an oxidised one, and raised four lone adsorbates' cross-sections by 0 to 23%. A smearing of 0.2 eV can itself change a face's reflections. Quantum wave packets, in tight-binding models fitted to DFT, were run on wide unrelaxed films 4 to 10 nm thick, with a lifetime of 15 fs. Their rise over the bulk's resistivity was the following multiple of this model's for the same finite film: 1.07 to 1.4 for rough Cu(111) and Cu(100), 1.4 to 1.6 for rough Rh(111), 1.6 to 2.4 for rough Mo(100), 0.8 to 0.9 for flat Cu(111), 1.2 to 1.3 for flat Rh(111), and 1.6 to 1.9 for flat Mo(100). On flat Cu(100) they gave a rise of 2 to 4%, where this model gives under 0.5%."], "members": [{"member": "Cu(111)", "note": "Of the 14 atoms that were laid on each sample, only 12 and 10 stayed. Its two samples' drift_lost differs by 0.14.", "r²SCAN": 0.741, "PBEsol": 0.754, "LAK": 0.738}, {"member": "Cu(100)", "note": "Of the 16 atoms that were laid on each sample, only 12 and 10 stayed. Its two samples' drift_lost differs by 0.10.", "r²SCAN": 0.504, "PBEsol": 0.51, "LAK": 0.502}, {"member": "Cu(110)", "note": "Of the 17 atoms that were laid on each sample, only 15 and 13 stayed. Its two samples' drift_lost differs by 0.11. Its own record has a further doubt.", "r²SCAN": 0.59, "PBEsol": 0.582, "LAK": 0.595}], "agreement": {"margin": 0.02, "all methods": {"on_each_member's_sign": {"agree": 3, "disagree": 0}, "on_each_pair's_order": {"agree": 3, "disagree": 0}}, "PBEsol against r²SCAN": {"on_each_member's_sign": {"agree": 3, "disagree": 0}, "on_each_pair's_order": {"agree": 3, "disagree": 0}, "mean_difference": 0.00367, "mean_absolute_difference_as_percent_of_the_mean_size": 1.5, "mean_absolute_difference_in_changes_between_members_as_percent_of_their_mean_size": 8.9}, "LAK against r²SCAN": {"on_each_member's_sign": {"agree": 3, "disagree": 0}, "on_each_pair's_order": {"agree": 3, "disagree": 0}, "mean_difference": 0.0, "mean_absolute_difference_as_percent_of_the_mean_size": 0.5, "mean_absolute_difference_in_changes_between_members_as_percent_of_their_mean_size": 3.4}}}, {"quantity": "one face's added resistivity times the film's thickness, in µΩ cm nm", "methods_and_checks": ["Plane-wave PAW DFT in the DFT code gave the probabilities with which the face reflects each Bloch state at the Fermi level of a half-infinite crystal into each other one. Boltzmann's equation then gave what that costs a current along the face, with the crystal's own band velocities and one mean free path for all states. Nothing is fitted. Structures were relaxed in r²SCAN (with rVV10 under a sheet), in cells about 1 nm wide, but for steps and ordered layers. A learned potential first relaxed any defects and roughness, and annealed or melted any cover that was laid at random, which may have ordered. All methods share those structures. Faces and their endings were chosen by their geometry, and not by their energies. drift_lost is 0 for a face that keeps every electron's velocity along it, and 1 for a diffuse one, and it passes 1 where electrons are turned back. One minus it is the specularity that gives a thick film the same resistivity under Fuchs' boundary condition on this crystal's own Fermi surface. That isn't the one that the free-electron formula would fit, nor the share that keeps its wavevector. The added resistivity times the thickness is for one such face on a film that is much thicker than the mean free path, and doesn't depend on that path. Both are means over the current's directions in the face, unless one is named. A point defect's cross-section is the rise in drift_lost over the flat bare face's, times the area for each defect. The atoms are frozen. Left out are roughness on scales beyond the cell, any conduction by surface states or by a covering layer itself, collisions while an electron lingers at the face, and a thin film's own quantised bands. This method missed its lab check. The main method differed from 14 measured rises in resistivity of thin single-crystal films, of 6 elemental metals, by a factor of 1.8 on average (all too low), with a guessed roughness or cover and the other face diffuse. In the one magnet it was over fourfold too low. It differed from 12 measured effects of covering or roughening a face by a factor of 2.0 on average, and on differences between one metal's covers did hardly better than predicting none. Nearly all of those measurements are from one laboratory. No compound has a firm check. Earlier calculations of scattering at faces missed too. For adsorbates in eight small cells, a cutoff of 570 eV, a thicker slab and a denser self-consistent mesh each moved drift_lost by at most 1.5%, four times the summed k-points by at most 3% (but one bare face's by 7%), and a deeper and finer relaxation by at most 6%. Cells 1.5 times as wide moved it by at most 3% for four rough faces and by +13% for an oxidised one, and raised four lone adsorbates' cross-sections by 0 to 23%. A smearing of 0.2 eV can itself change a face's reflections. Quantum wave packets, in tight-binding models fitted to DFT, were run on wide unrelaxed films 4 to 10 nm thick, with a lifetime of 15 fs. Their rise over the bulk's resistivity was the following multiple of this model's for the same finite film: 1.07 to 1.4 for rough Cu(111) and Cu(100), 1.4 to 1.6 for rough Rh(111), 1.6 to 2.4 for rough Mo(100), 0.8 to 0.9 for flat Cu(111), 1.2 to 1.3 for flat Rh(111), and 1.6 to 1.9 for flat Mo(100). On flat Cu(100) they gave a rise of 2 to 4%, where this model gives under 0.5%."], "members": [{"member": "Cu(111)", "note": "Of the 14 atoms that were laid on each sample, only 12 and 10 stayed. Its two samples' drift_lost differs by 0.14.", "r²SCAN": 8.64, "PBEsol": 8.71, "LAK": 8.67}, {"member": "Cu(100)", "note": "Of the 16 atoms that were laid on each sample, only 12 and 10 stayed. Its two samples' drift_lost differs by 0.10.", "r²SCAN": 5.76, "PBEsol": 5.85, "LAK": 5.72}, {"member": "Cu(110)", "note": "Of the 17 atoms that were laid on each sample, only 15 and 13 stayed. Its two samples' drift_lost differs by 0.11. Its own record has a further doubt.", "r²SCAN": 7.76, "PBEsol": 7.63, "LAK": 7.84}], "agreement": {"margin": 0.3, "all methods": {"on_each_member's_sign": {"agree": 3, "disagree": 0}, "on_each_pair's_order": {"agree": 3, "disagree": 0}}, "PBEsol against r²SCAN": {"on_each_member's_sign": {"agree": 3, "disagree": 0}, "on_each_pair's_order": {"agree": 3, "disagree": 0}, "mean_difference": 0.01, "mean_absolute_difference_as_percent_of_the_mean_size": 1.3, "mean_absolute_difference_in_changes_between_members_as_percent_of_their_mean_size": 7.6}, "LAK against r²SCAN": {"on_each_member's_sign": {"agree": 3, "disagree": 0}, "on_each_pair's_order": {"agree": 3, "disagree": 0}, "mean_difference": 0.0233, "mean_absolute_difference_as_percent_of_the_mean_size": 0.7, "mean_absolute_difference_in_changes_between_members_as_percent_of_their_mean_size": 4.2}}}]}